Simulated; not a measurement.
{"formula": "Ru2MnSn", "space_group": "Fm-3m", "property": "optical response and colour of a metal", "method": {"name": "r²SCAN", "program": "dft", "known_error": "In our tests on 21 metals, its reflectance near 633 nm missed the measured one by 4 percentage points in the median, but by 19 to 28 in copper, TiN and AuAl₂, and in an earlier test by 38 in VN."}, "notes": ["The spectrum is that of independent particles, without local fields or spin–orbit coupling. The free electrons' damping isn't calculated, but taken as 0.1 eV. The transitions between bands are smeared by 0.1 eV, and their lifetimes, which would smooth peaks and dips, are left out.", "A reflectance is a flat surface's at normal incidence, and the colour is that of its mirror reflection in daylight. They and ε are means over polarisations. The film is free-standing and has that mean ε, and the sunlight is AM1.5G. The sphere is far smaller than the wavelength, and a value for a range is a mean over photon energy. The dip is the lowest clear local minimum from 390 to 750 nm, and its place is only rough.", "These are the figures of the magnetic order that is given, and can change much with that order. The plasma energy and colour can be far off if the moments are false. Its magnetic order, with its orbitals, has less symmetry than the structure, and so adds to any difference between polarisations. Domains, or warmth, would average that part out.", "The lowest plasmon is taken as the first energy at which ε₁ rises through zero with an ε₂ under 2, or under 5 if that zero is sharp. The strongest peak of energy loss can lie far higher. Over 8 eV ε₁ often grazes zero, so the plasmon can be many eV wide, and another zero could have counted. Its energy hasn't been tested against measurement.", "The remaining notes are on the crystal's structure and ground state.", "r²SCAN can give a metal moments that are too large, or that the real one lacks, and can choose the wrong order."], "structure": {"cell": {"a": 6.206}, "sites": [["Ru", "8c", 0.25, 0.25, 0.25], ["Mn", "4a", 0, 0, 0], ["Sn", "4b", 0.5, 0.5, 0.5]], "relaxed_in": "r²SCAN", "starting_structure": "a calculated one from the Materials Cloud three-dimensional crystals database, as copied in the data set Massive Atomic Diversity"}, "values": {"unscreened_plasma_energy_of_free_electrons_eV": 3.74, "polarisation_of_plasmon_and_onset": "in the direction in which the crystal conducts best", "lowest_plasmon_eV": 21.14, "interband_onset_eV": null, "reflectance_percent": {"450 nm": 50, "550 nm": 49, "633 nm": 52, "650 nm": 52}, "permittivity_at_633_nm": {"ε1": 6.0, "ε2": 22}, "dip_in_reflectance": {"wavelength_nm": 400, "reflectance_percent": 48}, "interband_ε2": {"0.5 eV": 26, "0.75 eV": 27, "1 eV": 24, "1.25 eV": 21, "1.5 eV": 22, "2 eV": 21, "3 eV": 18, "5 eV": 7.5}, "colour_CIELAB": {"L*": 76, "a*": 1, "b*": 0, "C*": 1}, "sunlight_absorbed_by_an_opaque_piece_percent": 47, "daylight_through_a_10_nm_film_percent": 22, "width_of_hyperbolic_range_eV": null, "absorption_of_a_small_sphere_in_water_um2_per_um3": {"400 to 700 nm": 11, "700 to 1350 nm": 4.9}, "mean_interband_ε2_from_800_to_2500_nm": 24}, "ground_state": {"method": "r²SCAN", "program": "dft", "energy_above_hull_meV_per_atom": 0, "magnetic_order": "antiferromagnetic"}, "notes_on_the_results": {"notes": ["The free electrons' plasma energy is 3.74 eV (4.2 at 45° from b, 4.2 at 35° from a and 2.6 at 55° from c). The plasmon is given for light polarised in the direction in which the crystal conducts best. That polarisation's ε₁ first rises through zero at 1.09 eV, but with an ε₂ of 21 that is too damped to count as a plasmon. The lowest zero that is sharp, or has little loss, is the plasmon at 21.14 eV.", "Up to 8 eV, the mean ε₂ of the transitions between bands has local peaks of 23 at 3.4 eV and 10 at 5.6 eV. For light polarised in the direction in which the crystal conducts best, the ε₂ of the transitions between bands is already over 1 at 0.3 eV, the lowest energy that is looked at, so no onset is given. A clear window, in which it stays under 1 just above the plasmon, is looked for only where the plasmon lies under 5 eV.", "At 633 nm, depending on the polarisation, the reflectance runs from 50 to 54%, a contrast of 4 points.", "The absorption of a small sphere of it in water has no strong, clear peak between 0.5 and 5 eV, but rises to 67 μm² per μm³ by 5 eV. The sphere's plasmon needs ε₁ near −3.5 and a small ε₂.", "From 0.39 eV to 1.09 eV, ε₁ is negative for one polarisation and positive for another, and that is the widest of several such stretches. But to count as hyperbolic it has to be larger in size than ε₂ in both, and no such range is 0.05 eV wide. Within that stretch it comes nearest at 0.54 eV, where ε is −38 + 40i at 35° from a and 21 + 23i at 55° from c.", "The order of its spins splits polarisations that the structure makes alike, so its contrast between polarisations and any hyperbolic range may owe something to that order, and aren't given as values."]}, "run_times": {"this_property": ["r²SCAN single point with independent-particle optics (8 atoms, 864 k-points, 67 empty bands, spin-polarised): 15 min on 16 vCPUs (Intel Xeon)."]}}